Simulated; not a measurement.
{"formula": "Sr2Pt3GaAl4", "space_group": "P-4m2", "property": "Bader charges", "method": {"name": "r²SCAN, with Bader's analysis of the density", "program": "our DFT code", "known_error": "In our tests on over 100 crystals, our DFT code's and VASP's mean charges of an element differed by 0.01 e in the median, and by about 0.3 e at most, in perchlorates, where our DFT code's match a calculation with all the electrons."}, "notes": ["Sites are numbered by element in the order of the structure's list, and are given only where an element's atoms differ by 0.05 e or more.", "A Bader charge is not an oxidation state: in a salt it's usually smaller, and in an alloy it also counts how the atoms share the space.", "Our own script averages the atoms' charges, and gives any maximum of the density on a bond between two like atoms of a non-metal or metalloid to those atoms.", "Electrons between the atoms, as in an electride, count as an atom's unless the density has a maximum there.", "The values leave out spin–orbit coupling."], "structure": {"cell": {"a": 4.343, "c": 10.582}, "sites": [["Sr", "2g", 0, 0.5, 0.2471], ["Pt", "1a", 0, 0, 0], ["Pt", "2g", 0, 0.5, 0.6259], ["Ga", "1b", 0.5, 0.5, 0], ["Al", "1c", 0.5, 0.5, 0.5], ["Al", "1d", 0, 0, 0.5], ["Al", "2g", 0, 0.5, 0.8681]], "relaxed_in": "r²SCAN", "starting_structure": "a calculated one from the Alexandria database"}, "values": {"mean_charges_e": {"Sr": 1.39, "Pt": -2.8, "Ga": -0.96, "Al": 1.65}, "charges_of_unlike_sites_e": {"Pt1": -2.25, "Pt2": -3.08, "Al1": 1.79, "Al2": 1.78, "Al3": 1.51}, "mean_basin_volumes_Å3": {"Sr": 17.9, "Pt": 34.9, "Ga": 23.4, "Al": 8.9}}, "ground_state": {"method": "r²SCAN", "program": "our DFT code", "energy_above_hull_meV_per_atom": 59, "magnetic_order": "none"}, "run_times": {"this_property": ["Our DFT code, r²SCAN single point with Bader charges (10 atoms, 432 k-points): 33 s on 4 vCPUs (AMD EPYC)."]}}